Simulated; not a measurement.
{"material": "R32 Ni₃Se₂(10-11) on Fm-3m HfN(100)", "family": "joints between two conductors", "design": {"substrate": "HfN", "film": "Ni3Se2", "fit": 1}, "method": "One abrupt interface between two stoichiometric slabs in vacuum, at 0 K, with the film strained to the substrate. Indices are on the axes of each space group's standard setting. Each crystal was relaxed beforehand in r²SCAN+rVV10 in VASP. The learned potential PET-MAD ranked its faces and endings, and with D3 chose the arrangement, and but for magnetic metals and some other magnets set the film's thinning and inner displacements and each slab's far face, which DFT holds as they are. r²SCAN+rVV10 in our DFT code (PAW, 480 eV, dipole correction) relaxed up to 6 Å on each side of the interface, and the same atoms of each slab alone, for up to three pairs of endings. The values are those of the pair with the highest work of separation less the cost of its two cuts, which is the potential's less what the bare slabs gain in DFT.", "check_against_measurements": {"summary": "The works were compared with published values for 30 pairs. The 6 pairs of solid elements, whose values rest on estimated surface energies, were 0.27 J/m² off (root mean square), but the 24 of a metal on a carbide, nitride or boride, mostly measured as liquid drops and then raised by 28% (the median by which the solid metals' calculated surface energies exceed their liquids' measured surface tensions), were 1.3 J/m² too high on average, and their differences hardly beat predicting none (1.15 against 1.26 J/m²). The work functions of 41 faces, nearly all of elements, were 0.31 eV off, and 0.11 eV too low on average. Works between other compounds, and the distance, are unchecked. About a fifth of the library was added after this comparison: most of its magnets, ordered alloys and semimetals, every crystal of over 24 atoms, and those with Pr, Nd or a noble gas.", "properties": {"work of separation": {"bar": "missed, with an error in a change of 1.18 J/m², against a bar of 0.45 and 1.44 for predicting no change", "least_change_taken_as_resolved": "1.45 J/m²"}, "contact potential": {"bar": "missed, with an error in a change of 0.41 eV, against a bar of 0.30 and 0.82 for predicting no change", "least_change_taken_as_resolved": "0.45 eV"}}}, "warnings": ["Nothing tests how far the two crystals would react in time, or whether this interface could be grown. Other faces, endings or oxygen contents can give very different values."], "caution": "Some of these results are doubtful; see the notes after them.", "substrate": {"formula": "HfN", "space_group": "Fm-3m", "lattice_lengths_A": [4.514, 4.514, 4.514], "face": "(100)", "cells_in_the_ending": 1, "outer_planes_before_relaxing": "HfN, HfN at 2.3 Å", "on_the_relaxed_bare_face": "each element's outermost atom lies at a depth of 0.0 Å for N and 0.2 Å for Hf", "bare_work_function_eV": 2.15}, "film": {"formula": "Ni3Se2", "space_group": "R32", "lattice_lengths_A": [5.96, 5.96, 7.173], "face": "(10-11)", "cells_in_the_ending": 1, "outer_planes_before_relaxing": "NiSe, Ni at 1.1 Å, NiSe at 2.1 Å", "on_the_relaxed_bare_face": "each element's outermost atom lies at a depth of 0.0 Å for Se and 0.3 Å for Ni", "note": "The lattice lengths are the unstrained crystal's, and the bare levels the strained film's.", "bare_work_function_eV": 4.64}, "fit": "5 cells of Ni₃Se₂(10-11) on 9 of HfN(100), with [2-31-1] along [011], in 91.7 Å² and 183 atoms; the film is strained by +2.8% and +1.6% in the plane and −2.0% along its normal", "values": {"work_of_separation_J_per_m2": 1.99, "shortest_distance_across_A": 1.9, "contact_potential_eV": 2.49}, "standard_errors": {}, "definitions": {"work_of_separation_J_per_m2": "The energy to part the interface into two relaxed slabs, with the film still strained.", "shortest_distance_across_A": "The shortest distance between an atom of the substrate and one of the film.", "contact_potential_eV": "The film's work function less the substrate's, on the bare faces that join."}, "search": ["the learned potential PET-MAD, with D3's dispersion, relaxed 32 placings, and has a work of separation of 1.85 J/m² for this one", "HfN ends, before relaxing and in one cell of its face, in HfN, HfN at 2.3 Å", "Ni₃Se₂ ends, before relaxing and in one cell of its face, in NiSe, Ni at 1.1 Å, NiSe at 2.1 Å", "Ni₃Se₂ is chiral, and the search may have laid it in either hand"], "other_endings": [], "bonding": "shortest distance across 1.90 Å (Ni–N, the film's atom first); contacts within 1.17 times their covalent radii and 0.7 Å of both atoms' shortest: Ni–N 2.2 per nm² at 1.90–2.00 Å, Ni–Hf 6.5 per nm² at 2.61–3.28 Å, Se–Hf 9.8 per nm² at 2.63–3.17 Å", "structure": {"cell_A": [[9.576, 0.0, 0.0], [0.0, 9.576, 0.0], [0.0, 0.0, 38.4]], "symbols": "Hf N Hf N Hf N Hf N Hf N Hf N Hf N Hf N Hf N Hf N Hf N Hf N Hf N Hf N Hf N Hf N Hf N Hf N Hf N Hf N Hf N Hf N Hf N Hf N Hf N Hf N Hf N Hf N Hf N Hf N Hf N Hf N Hf N Hf N Hf N Hf N Hf N Hf N Hf N Hf N Hf N Hf N Hf N Hf N Hf N Hf N Hf N Hf N Hf N Hf N Hf N Hf N Hf N Hf N Se Ni Ni Ni Se Se Ni Ni Ni Se Se Ni Ni Ni Se Se Ni Ni Ni Se Se Ni Ni Ni Se Se Ni Ni Ni Se Se Ni Ni Ni Se Se Ni Ni Ni Se Se Ni Ni Ni Se Se Ni Ni Ni Se Se Ni Ni Ni Se Se Ni Ni Ni Se Se Ni Ni Ni Se Se Ni Ni Ni Se Se Ni Ni Ni Se", "substrate_atoms": 108, "positions_from_the_learned_potential_A": [[1.6, 1.6, 7.29], [0.01, 9.58, 7.08], [0.0, 9.57, 9.44], [1.6, 1.6, 9.42], [1.6, 1.6, 11.7], [0.0, 0.0, 11.7], [9.57, 9.58, 13.95], [1.6, 1.6, 13.9], [1.59, 1.59, 16.15], [9.56, 0.0, 16.28], [9.55, 9.57, 18.56], [1.62, 1.55, 18.26], [1.6, 4.79, 7.29], [0.01, 3.19, 7.08], [0.0, 3.19, 9.44], [1.6, 4.79, 9.42], [1.6, 4.79, 11.7], [0.0, 3.19, 11.7], [9.57, 3.2, 13.95], [1.6, 4.79, 13.92], [1.59, 4.78, 16.18], [0.0, 3.2, 16.31], [0.05, 3.12, 18.67], [1.61, 4.77, 18.35], [1.6, 7.98, 7.29], [0.01, 6.38, 7.08], [0.0, 6.38, 9.44], [1.6, 7.98, 9.42], [1.6, 7.98, 11.7], [0.0, 6.38, 11.7], [9.57, 6.38, 13.96], [1.6, 7.98, 13.92], [1.59, 7.99, 16.17], [9.57, 6.38, 16.27], [0.04, 6.37, 18.53], [1.57, 8.02, 18.35], [4.79, 1.6, 7.29], [3.2, 9.58, 7.08], [3.19, 9.57, 9.44], [4.79, 1.6, 9.42], [4.79, 1.6, 11.7], [3.19, 0.0, 11.7], [3.19, 9.58, 13.95], [4.79, 1.6, 13.95], [4.8, 1.6, 16.22], [3.21, 9.57, 16.29], [3.15, 0.01, 18.61], [4.79, 1.6, 18.42], [4.79, 4.79, 7.29], [3.2, 3.19, 7.08], [3.19, 3.19, 9.44], [4.79, 4.79, 9.42], [4.79, 4.79, 11.7], [3.19, 3.19, 11.7], [3.19, 3.2, 13.96], [4.79, 4.79, 13.93], [4.8, 4.8, 16.21], [3.2, 3.18, 16.29], [3.16, 3.21, 18.54], [4.71, 4.81, 18.36], [4.79, 7.98, 7.29], [3.2, 6.38, 7.08], [3.19, 6.38, 9.44], [4.79, 7.98, 9.42], [4.79, 7.98, 11.7], [3.19, 6.38, 11.7], [3.19, 6.39, 13.95], [4.79, 7.98, 13.92], [4.8, 7.97, 16.18], [3.18, 6.39, 16.29], [3.19, 6.41, 18.57], [4.8, 7.95, 18.3], [7.98, 1.6, 7.29], [6.39, 9.58, 7.08], [6.39, 9.57, 9.44], [7.98, 1.6, 9.42], [7.98, 1.6, 11.7], [6.38, 0.0, 11.7], [6.39, 0.0, 13.96], [7.98, 1.6, 13.92], [7.97, 1.62, 16.19], [6.39, 0.0, 16.29], [6.41, 9.56, 18.58], [7.98, 1.66, 18.31], [7.98, 4.79, 7.29], [6.39, 3.19, 7.08], [6.39, 3.19, 9.44], [7.98, 4.79, 9.42], [7.98, 4.79, 11.7], [6.38, 3.19, 11.7], [6.38, 3.2, 13.96], [7.98, 4.79, 13.96], [7.97, 4.78, 16.24], [6.38, 3.21, 16.33], [6.38, 3.23, 18.73], [7.99, 4.79, 18.46], [7.98, 7.98, 7.29], [6.39, 6.38, 7.08], [6.39, 6.38, 9.44], [7.98, 7.98, 9.42], [7.98, 7.98, 11.7], [6.38, 6.38, 11.7], [6.38, 6.38, 13.96], [7.98, 7.98, 13.93], [7.96, 7.96, 16.2], [6.39, 6.37, 16.33], [6.35, 6.43, 18.77], [7.99, 7.96, 18.39], [0.97, 9.56, 31.32], [8.45, 6.15, 31.01], [8.62, 8.56, 30.2], [2.44, 6.52, 29.12], [0.06, 6.63, 29.12], [0.99, 9.34, 27.11], [8.65, 6.03, 27.1], [8.63, 8.44, 26.07], [2.43, 6.5, 25.05], [0.05, 6.53, 25.03], [0.99, 9.39, 23.05], [8.56, 5.96, 23.01], [8.58, 8.43, 22.12], [0.35, 0.84, 20.99], [0.12, 6.65, 21.12], [2.88, 5.73, 31.32], [0.79, 2.32, 31.01], [0.96, 4.73, 30.2], [4.36, 2.69, 29.12], [1.97, 2.8, 29.12], [2.91, 5.51, 27.11], [0.99, 2.2, 27.1], [0.97, 4.61, 26.07], [4.36, 2.67, 25.01], [2.0, 2.72, 25.06], [2.96, 5.41, 23.06], [0.95, 2.22, 23.08], [0.89, 4.58, 22.0], [2.37, 6.41, 21.09], [1.72, 2.75, 20.9], [6.71, 7.65, 31.32], [4.62, 4.24, 31.01], [4.79, 6.64, 30.2], [8.19, 4.6, 29.12], [5.81, 4.71, 29.12], [6.74, 7.43, 27.11], [4.82, 4.12, 27.1], [4.8, 6.52, 26.07], [8.17, 4.57, 25.04], [5.8, 4.59, 25.02], [6.66, 7.39, 23.08], [4.87, 4.06, 22.93], [4.76, 6.47, 21.83], [6.05, 8.45, 21.05], [6.05, 4.76, 21.0], [8.63, 3.81, 31.32], [6.54, 0.41, 31.01], [6.7, 2.81, 30.2], [0.53, 0.77, 29.12], [7.72, 0.88, 29.12], [8.65, 3.6, 27.11], [6.74, 0.29, 27.1], [6.72, 2.69, 26.07], [0.5, 0.79, 25.08], [7.71, 0.81, 25.04], [8.59, 3.55, 22.96], [6.66, 0.31, 23.05], [6.79, 2.65, 21.6], [8.33, 4.71, 20.44], [7.65, 0.6, 20.93], [4.8, 1.9, 31.32], [2.71, 8.07, 31.01], [2.87, 0.89, 30.2], [6.27, 8.43, 29.12], [3.89, 8.54, 29.12], [4.82, 1.68, 27.11], [2.91, 7.95, 27.1], [2.89, 0.77, 26.07], [6.24, 8.45, 25.08], [3.89, 8.47, 25.05], [4.78, 1.71, 22.75], [2.86, 7.95, 23.07], [2.78, 0.81, 21.7], [4.77, 1.64, 20.33], [3.69, 8.36, 20.96]], "relaxed_positions_A": [[1.6, 1.6, 7.29], [0.01, 9.58, 7.08], [0.0, 9.57, 9.44], [1.6, 1.6, 9.42], [1.6, 1.6, 11.7], [0.0, 0.0, 11.7], [9.58, 9.58, 13.96], [1.6, 1.6, 13.89], [1.58, 1.58, 16.14], [9.56, -0.01, 16.28], [9.57, 9.56, 18.55], [1.63, 1.56, 18.27], [1.6, 4.79, 7.29], [0.01, 3.19, 7.08], [0.0, 3.19, 9.44], [1.6, 4.79, 9.42], [1.6, 4.79, 11.7], [0.0, 3.19, 11.7], [9.57, 3.19, 13.96], [1.59, 4.79, 13.9], [1.59, 4.77, 16.16], [0.0, 3.19, 16.3], [0.03, 3.13, 18.66], [1.61, 4.77, 18.35], [1.6, 7.98, 7.29], [0.01, 6.38, 7.08], [0.0, 6.38, 9.44], [1.6, 7.98, 9.42], [1.6, 7.98, 11.7], [0.0, 6.38, 11.7], [9.57, 6.38, 13.97], [1.59, 7.97, 13.9], [1.6, 7.99, 16.15], [9.58, 6.38, 16.27], [0.03, 6.36, 18.5], [1.58, 8.01, 18.35], [4.79, 1.6, 7.29], [3.2, 9.58, 7.08], [3.19, 9.57, 9.44], [4.79, 1.6, 9.42], [4.79, 1.6, 11.7], [3.19, 0.0, 11.7], [3.19, 9.57, 13.96], [4.79, 1.6, 13.93], [4.8, 1.6, 16.2], [3.2, 9.57, 16.29], [3.17, -0.01, 18.56], [4.8, 1.6, 18.41], [4.79, 4.79, 7.29], [3.2, 3.19, 7.08], [3.19, 3.19, 9.44], [4.79, 4.79, 9.42], [4.79, 4.79, 11.7], [3.19, 3.19, 11.7], [3.19, 3.19, 13.97], [4.79, 4.78, 13.91], [4.8, 4.8, 16.18], [3.2, 3.19, 16.29], [3.16, 3.2, 18.51], [4.71, 4.79, 18.36], [4.79, 7.98, 7.29], [3.2, 6.38, 7.08], [3.19, 6.38, 9.44], [4.79, 7.98, 9.42], [4.79, 7.98, 11.7], [3.19, 6.38, 11.7], [3.2, 6.39, 13.97], [4.79, 7.98, 13.9], [4.8, 7.96, 16.16], [3.18, 6.38, 16.28], [3.19, 6.4, 18.55], [4.79, 7.95, 18.31], [7.98, 1.6, 7.29], [6.39, 9.58, 7.08], [6.39, 9.57, 9.44], [7.98, 1.6, 9.42], [7.98, 1.6, 11.7], [6.38, 0.0, 11.7], [6.38, -0.0, 13.97], [7.97, 1.59, 13.9], [7.98, 1.62, 16.18], [6.39, -0.0, 16.29], [6.4, 9.55, 18.57], [7.98, 1.65, 18.32], [7.98, 4.79, 7.29], [6.39, 3.19, 7.08], [6.39, 3.19, 9.44], [7.98, 4.79, 9.42], [7.98, 4.79, 11.7], [6.38, 3.19, 11.7], [6.39, 3.2, 13.97], [7.98, 4.79, 13.93], [7.97, 4.77, 16.2], [6.37, 3.2, 16.32], [6.38, 3.22, 18.71], [8.0, 4.77, 18.45], [7.98, 7.98, 7.29], [6.39, 6.38, 7.08], [6.39, 6.38, 9.44], [7.98, 7.98, 9.42], [7.98, 7.98, 11.7], [6.38, 6.38, 11.7], [6.38, 6.38, 13.97], [7.98, 7.98, 13.91], [7.96, 7.96, 16.18], [6.39, 6.38, 16.35], [6.36, 6.42, 18.7], [7.99, 7.96, 18.39], [0.98, 9.6, 31.33], [8.47, 6.19, 31.03], [8.63, 8.59, 30.22], [2.46, 6.55, 29.14], [0.08, 6.67, 29.14], [1.01, 9.38, 27.12], [8.67, 6.07, 27.11], [8.65, 8.47, 26.09], [2.44, 6.53, 25.07], [0.06, 6.55, 25.04], [0.98, 9.39, 23.09], [8.56, 5.97, 23.0], [8.58, 8.42, 22.1], [0.33, 0.79, 21.01], [0.14, 6.65, 21.11], [2.9, 5.77, 31.33], [0.81, 2.36, 31.03], [0.97, 4.76, 30.22], [4.37, 2.72, 29.14], [1.99, 2.84, 29.14], [2.92, 5.55, 27.12], [1.01, 2.24, 27.11], [0.99, 4.64, 26.09], [4.37, 2.71, 25.01], [2.01, 2.75, 25.07], [2.95, 5.42, 23.08], [0.95, 2.22, 23.08], [0.88, 4.58, 21.99], [2.39, 6.42, 21.09], [1.69, 2.72, 20.91], [6.73, 7.68, 31.33], [4.64, 4.27, 31.03], [4.8, 6.68, 30.22], [8.2, 4.64, 29.14], [5.82, 4.75, 29.14], [6.75, 7.46, 27.12], [4.84, 4.16, 27.11], [4.82, 6.56, 26.09], [8.18, 4.61, 25.06], [5.81, 4.62, 25.03], [6.68, 7.42, 23.09], [4.86, 4.08, 22.91], [4.75, 6.49, 21.9], [6.04, 8.46, 21.05], [6.09, 4.82, 21.02], [8.64, 3.85, 31.33], [6.55, 0.44, 31.03], [6.72, 2.85, 30.22], [0.54, 0.81, 29.14], [7.74, 0.92, 29.14], [8.67, 3.63, 27.12], [6.75, 0.32, 27.11], [6.73, 2.73, 26.09], [0.52, 0.83, 25.1], [7.71, 0.84, 25.05], [8.6, 3.58, 22.98], [6.65, 0.29, 23.06], [6.76, 2.68, 21.62], [8.34, 4.75, 20.42], [7.62, 0.63, 20.96], [4.81, 1.94, 31.33], [2.72, 8.1, 31.03], [2.89, 0.93, 30.22], [6.29, 8.47, 29.14], [3.91, 8.58, 29.14], [4.84, 1.72, 27.12], [2.92, 7.99, 27.11], [2.9, 0.81, 26.09], [6.26, 8.48, 25.1], [3.9, 8.51, 25.06], [4.78, 1.73, 22.76], [2.85, 7.95, 23.07], [2.76, 0.78, 21.72], [4.75, 1.56, 20.31], [3.69, 8.36, 20.97]], "largest_force_eV_per_A": 0.03}, "notes_on_the_results": {"warnings": ["The joined cell has rearranged, moving an atom of Ni in Ni₃Se₂ by 1.3 Å, and another search could end elsewhere.", "The crystals have begun to react or mix, and the values include that. These atoms have lost at least half of their shortest bonds to their own crystal, and are bonded to the other: 1 Ni of Ni₃Se₂ (from Se to N)."]}, "run_times": ["structure search with the learned potential PET-MAD and D3 (183 atoms): 252 s on 16 vCPUs (AMD EPYC).", "r²SCAN+rVV10 relaxation of a slab in our DFT code, 3 runs (75 to 183 atoms): 107 to 732 s each on 16 vCPUs (Intel Xeon).", "r²SCAN+rVV10 single point of a slab in our DFT code (183 atoms): 349 s on 60 vCPUs (AMD EPYC).", "r²SCAN+rVV10 single point of a slab in our DFT code, 2 runs (75 to 108 atoms): 273 to 333 s each on 16 vCPUs (Intel Xeon)."]}